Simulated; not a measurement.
{"formula": "Ag15ZnIn4", "space_group": "P4/mmm", "property": "optical response and colour of a metal", "method": {"name": "r²SCAN", "program": "dft", "known_error": "In our tests on 21 metals, its reflectance near 633 nm missed the measured one by 4 percentage points in the median, but by 19 to 28 in copper, TiN and AuAl₂, and in an earlier test by 38 in VN."}, "notes": ["The spectrum is that of independent particles, without local fields or spin–orbit coupling. The free electrons' damping isn't calculated, but taken as 0.1 eV. The transitions between bands are smeared by 0.1 eV, and their lifetimes, which would smooth peaks and dips, are left out.", "A reflectance is a flat surface's at normal incidence, and the colour is that of its mirror reflection in daylight. They and ε are means over polarisations. The film is free-standing and has that mean ε, and the sunlight is AM1.5G. The sphere is far smaller than the wavelength, and a value for a range is a mean over photon energy.", "r²SCAN puts the filled d bands of Ag too high, so any transitions from them begin too low, in a true metal by some tenths of an eV.", "The lowest plasmon is taken as the first energy at which ε₁ rises through zero with an ε₂ under 2, or under 5 if that zero is sharp."], "values": {"unscreened_plasma_energy_of_free_electrons_eV": 7.81, "least_unscreened_plasma_energy_over_polarisations_eV": 7.34, "polarisation_of_plasmon_and_onset": "none, as they are those of the mean ε", "lowest_plasmon_eV": null, "interband_onset_eV": null, "reflectance_percent": {"450 nm": 70, "550 nm": 84, "633 nm": 86, "650 nm": 87}, "permittivity_at_633_nm": {"ε1": -20, "ε2": 7.9}, "interband_ε2": {"0.5 eV": 42, "0.75 eV": 40, "1 eV": 17, "1.25 eV": 14, "1.5 eV": 14, "2 eV": 6.9, "3 eV": 5.5, "5 eV": 3.5}, "plasmonic_quality_−ε1/ε2_at_633_nm": 2.6, "colour_CIELAB": {"L*": 93, "a*": -3, "b*": 9, "C*": 10}, "sunlight_absorbed_by_an_opaque_piece_percent": 15, "daylight_through_a_10_nm_film_percent": 37, "width_of_hyperbolic_range_eV": 0.0, "absorption_of_a_small_sphere_in_water_um2_per_um3": {"400 to 700 nm": 21, "700 to 1350 nm": 1.6}, "mean_interband_ε2_from_800_to_2500_nm": 24}, "structure": {"cell": {"a": 4.167, "c": 20.718}, "sites": [["Ag", "1a", 0, 0, 0], ["Ag", "2e", 0, 0.5, 0.5], ["Ag", "2g", 0, 0, 0.1942], ["Ag", "2g", 0, 0, 0.3981], ["Ag", "4i", 0, 0.5, 0.0926], ["Ag", "4i", 0, 0.5, 0.296], ["Zn", "1c", 0.5, 0.5, 0], ["In", "2h", 0.5, 0.5, 0.1942], ["In", "2h", 0.5, 0.5, 0.3978]], "relaxed_in": "r²SCAN", "starting_structure": "a calculated one from the Alexandria database"}, "ground_state": {"method": "r²SCAN", "program": "dft", "energy_above_hull_meV_per_atom": 15, "magnetic_order": "none"}, "notes_on_the_results": {"notes": ["The free electrons' plasma energy is 7.81 eV (8.0 across c and 7.3 along c). The mean ε₁ first rises through zero at 7.44 eV, but with an ε₂ of 2.3 that is too damped to count as a plasmon. With such a loss a zero counts only if its width is under a fifth of its energy, and this one's width is more than that energy. The mean ε has no plasmon up to 22 eV.", "Up to 8 eV, the mean ε₂ of the transitions between bands has a local peak of 5.5 at 3.0 eV. It is already over 1 at 0.3 eV, the lowest energy that is looked at, so no onset is given.", "The absorption of a small sphere of it in water has no strong, clear peak between 0.5 and 5 eV, but rises to 112 μm² per μm³ by 5 eV. The sphere's plasmon needs ε₁ near −3.5 and a small ε₂."]}, "run_times": {"this_property": ["r²SCAN single point with independent-particle optics (20 atoms, 256 k-points, 128-point k-mesh for the optics, 286 bands, k·p interpolation between the k-points): 91 s on 16 vCPUs (Intel Xeon)."]}}